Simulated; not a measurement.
{"formula": "Ca2BiO2(AsO4)", "space_group": "Cmc2_1", "property": "band gap under pressure", "method": {"name": "r²SCAN, from cells of slightly less and more volume with the shape and atoms relaxed, at 0 K", "program": "dft", "known_error": "In our tests of r²SCAN on nine mostly stiff crystals without moments, the gap's dE/d ln V was on average 1.0 eV from the measured one and its dE/dP 7 meV per GPa, though a soft crystal's error per GPa can be many times that."}, "notes": ["The slopes leave out spin–orbit coupling, which can change them.", "The remaining notes are on the crystal's structure and ground state.", "With spin–orbit coupling a gap in r²SCAN is usually too narrow, so it needn't be nearer the real one than the gap without."], "caution": "Some of these results are doubtful; see the notes after them.", "structure": {"cell": {"a": 8.872, "b": 11.927, "c": 5.553}, "sites": [["Ca", "8b", 0.1973, 0.1061, 0], ["Bi", "4a", 0, 0.4099, 0.0096], ["As", "4a", 0, 0.1821, 0.4561], ["O", "4a", 0, 0.0522, 0.3276], ["O", "4a", 0, 0.1823, 0.7599], ["O", "8b", 0.1523, 0.4977, 0.7498], ["O", "8b", 0.1566, 0.2447, 0.344]], "relaxed_in": "r²SCAN", "starting_structure": "a measured one from the Crystallography Open Database"}, "values": {"gap_slope_with_pressure_meV_per_GPa": 3.4, "gap_slope_with_log_volume_eV": -0.22, "least_direct_gap_slope_with_log_volume_eV": -0.49, "hydrostatic_bulk_modulus_GPa": 66.1}, "ground_state": {"method": "r²SCAN", "program": "dft", "energy_above_hull_meV_per_atom": 0, "band_gap_eV": 3.8, "band_gap_with_spin_orbit_eV": 3.45, "magnetic_order": "none"}, "notes_on_the_results": {"notes": ["With 2% less and more volume (steps of 0.02 in ln V), and the shape and atoms relaxed, the pressure changes by +1.45 and −1.20 GPa, which is a bulk modulus of 66.1 GPa. Each 1% of volume changes a by 0.31%, b by 0.59% and c by 0.09%.", "The r²SCAN gap changes by +5 meV when squeezed and by −4 meV when stretched, so dE/d ln V is −0.22 eV and dE/dP is 3.4 meV per GPa.", "The least direct gap changes by +10 meV when squeezed and by −10 meV when stretched, so its dE/d ln V is −0.49 eV and its dE/dP is 7.3 meV per GPa.", "A slope of under 1 eV in the volume is within the method's error, so even its sign is unsure.", "The remaining notes are on the crystal's structure and ground state.", "Without spin–orbit coupling, a wide gap in r²SCAN of an oxide of Bi is typically within about 10% of the measured edge of absorption."]}, "run_times": {"this_property": ["r²SCAN relaxation in a fixed cell, 6 runs (20 atoms, 175 k-points): from 31 s (3 steps) to 67 s (4 steps) on 16 vCPUs, summing to 4.2 min.", "r²SCAN single point with band energies, 3 runs (20 atoms, 36 k-points, bands at 42 k-points): 14 to 16 s each on 16 vCPUs (AMD EPYC), summing to 44 s.", "Together these used 78 vCPU-minutes."]}}